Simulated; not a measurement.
{"title": "A matched pair for the selective deposition of Ru: Ru(EtCp)₂, with AcOH as the inhibitor, on Ru(0001) and on hydroxylated Si₃N₄", "precursor": "Ru(EtCp)₂ [bis(ethylcyclopentadienyl)ruthenium]", "inhibitor": "AcOH [acetic acid]", "co-reactant": "H₂ [hydrogen]", "series": ["Selective deposition: Ru(EtCp)₂ [bis(ethylcyclopentadienyl)ruthenium], after each inhibitor, on two surfaces. The first is bare Ru(0001), and the second is β-Si₃N₄(0001) with 6.0 OH and 6.0 NH per nm²", "Selective deposition: Ru(EtCp)₂ [bis(ethylcyclopentadienyl)ruthenium], after AcOH [acetic acid], on two surfaces. The first is bare Ru(0001), and the second is each member in turn"], "method": "Plane-wave PAW DFT, on periodic slabs. Learned potentials quenched any glass and proposed the poses and paths, and r²SCAN+rVV10 refined the lowest, so it gives the structures, bond lengths and charges. The other functionals' energies are single points on those structures, with hybrids only where the slab has a gap. A lower pose or path may exist, and only a few sorts of first reaction were searched. On a layer those were up to three sorts at what is left of the surface, and one attack on the inhibitor.", "known_errors": "Such calculations failed our test of whether they predict a measured selectivity. A kinetic rule, which we fixed beforehand, turned their energies into a call of growth on one surface, on the other, or with no selectivity. It was right for 22 of 50 published cases (44%), where always saying “no selectivity” is right for 25. Of the 25 selective cases it got 6 and had 3 backwards, and it called 9 of the other 25 selective. Where all the functionals agreed it was right for 19 of 38. On 24 further cases it got 11, as does that same guess. This tests the slabs, the energies and that rule together, and says nothing of any one energy's accuracy. The simpler comparisons of rates that are given here weren't tested themselves, and neither they nor the methods' agreement should be read as a forecast of whether or where a film grows. Each surface is one small, ideal patch, which is taken to stay as it is. A rate is that of the most reactive site that was found, however scarce, so a face with few such sites can seem as reactive as one with many. Steps, grain boundaries, dirt, later reactions, the precursor's decomposition in the gas and the growth of nuclei are left out, so a ratio of first steps' rates isn't a film's selectivity. This method's transition states missed our check against measurements: r²SCAN+rVV10 put 18 of 19, mostly of small molecules on silicon and metals, lower against the gas than experiments do, and was off by 0.38 eV on average (76% of their mean size, or 3.7 decades in a rate at 250 °C), and rev-vdW-DF2 by 0.30 eV (59%). A second check judged r²SCAN+rVV10's mean errors by pass marks that we fixed beforehand. Its measurements are mostly of small molecules, and its desorptions mostly of weakly bound ones, near 200 K. The 55 free-energy barriers to desorption from metals were 22% off, mostly too high, which passes, but is no better than guessing one value for all (rev-vdW-DF2 was 30% off, mostly too low, and misses). Without Au and Ag r²SCAN+rVV10's error is 32%, which would miss. The 31 on bare oxides and graphite were 18% off, which passes (rev-vdW-DF2 was 29% off, and misses). The 20 prefactors of desorption were 1.5 decades off, mostly too high, which only just passes, but is no better than guessing one value for all. The 16 free-energy barriers to a first reaction on metals were 26% off, mostly too low, which misses (rev-vdW-DF2 was 26% off, mostly too low, and misses). The 14 free-energy barriers to a layer's decomposition on metals were 51% off, mostly too high, which misses, and is no better than guessing one value for all (rev-vdW-DF2 was 50% off, and misses). The worst was four times too high, in a perfect layer that left its fragments no free site, and 3 more layers gave no value. The 10 chances that a precursor reacts at a collision were 4.2 decades off, too high in 8, which misses, and is no better than guessing one value for all (rev-vdW-DF2 was 4.0 decades off, too high in 8, and misses). About half of those references are our estimates from the dose that saturates a face, whereas the calculation is for its best site. The 12 chances that H₂ or CH₄ reacts at a collision with a metal were 1.6 decades off, too high in 12, which passes (rev-vdW-DF2 was 1.0 decades off, too high in 10, and passes). The 43 full layers' densities were 27% off, which misses. On metals the outcome was right for 42 of 43 molecules that react on heating, and 18 of 27 that leave whole, which misses. Another 5 of its slowest cases hadn't ended. No rate was checked for a precursor of Mo, Ru or Hf, on a native oxide, or for any precursor on a layer. The hydroxylated Si₃N₄ slab isn't in its lowest form. The values here count from the slab as it was prepared, unless they say otherwise.", "definitions": "Energies are electronic ones, in eV, with no zero-point term. A binding energy, a top and a reaction energy count from the surface and the molecule apart, and are negative where they lie lower. A reaction's top is its highest saddle, or what stands in for one, and its products may lie higher still. Its barrier is that top above the whole molecule's bound state, as it's given. No barrier was searched between that state and the gas or a path's start, so the desorption barrier is taken as the binding's size. A reaction's values are those of the site where its path was followed, and its product may lie lower at another. A table of the fastest reaction's rates takes each method's own fastest at each temperature. But on a layer each reaction's way in from the gas was followed too, and gives the top where it's the harder step. A layer's loss counts from the intact layer, with any co-reactant apart. It's that of one of the better-held molecules, so a weaker one may go sooner, and the last ones later. A method that has no value for it is given r²SCAN+rVV10's in the fates. Those and the uptakes are a freshly dosed layer's, before any co-reactant. A star marks what is bound to the surface, and ·H a molecule or ligand that has taken up a hydrogen.", "rates": {"about": "Rates are by transition-state theory, from each named method's energies on r²SCAN+rVV10's structures, with a value for each temperature. The spread is the range of the methods' logarithms. rev-vdW-DF2 and optB88-vdW are close kin, so their agreement shows little. Gases are ideal, with their translation, rigid rotation, symmetry number and spin. Calculated vibrations are r²SCAN+rVV10's harmonic ones, of the whole molecule and of the surface's light atoms that it engages. A small imaginary one counts as real, and any under 50 cm⁻¹ is raised to that. Estimated vibrations come from a rule of ours, which turns a gas's rigid motions into soft vibrations and is fitted to calculated ones, so their prefactors are only typical ones. On 919 calculated states, most of them outside that fit, it misses the free energy's thermal part by 12% on average (about 13-fold in a rate at 280 °C), and by far more with bulky ligands, so it's shifted to match a like calculated state where there is one. For a bulky precursor that is bonded or reacting on an insulator's layer, that shift instead comes from fits of ours to how tightly its structure is held, made on about 4,000 calculated states. With each face left out in turn, they miss those states' thermal part by 5% on average (about threefold in a rate at 250 °C). They're less sure in the most crowded states, and at a top that is no saddle. On a conductor's layer the same fits are used, and are less sure, since they were made on insulators. They're corrected there by half of their mean miss on the clean face, for that precursor or else for others. Every site is taken to cover 0.2 nm², to match the calculated one, to ignore its neighbours and to trap each molecule that strikes it while it's empty. Desorption follows from that by detailed balance. “At once” marks a constant over kT/h, about 10¹³ s⁻¹, where this theory fails and no spread is given. A reaction's rate is how fast an unreacted site is converted for good, if that were its only reaction. A product can fall back until its by-product leaves, or until a further step uses it up, which is assumed to take a second. Only the time that a site spends unreacted is counted, so a rate can exceed that step's. A layer's group that leaves as a molecule counts as lost only once it's in the gas. An H atom that splits off an arriving molecule on a metal is assumed not to return. The rate includes the wait for a molecule, so it can't exceed the collisions, and methods that all reach that limit may still differ on the barrier. Tunnelling, other conformers and a weakly bound molecule's free gliding are left out, so the spread isn't the whole error. These are single steps on an ideal face, and not rates of growth.", "celsius": [150, 250, 350], "pressures_Pa": {"precursor": 10, "inhibitor": 100, "co-reactant": 100}}, "surfaces": {"Ru(0001)": {"is": "bare Ru(0001)", "work_function_eV": {"r²SCAN+rVV10": 5.15}}, "hydroxylated Si₃N₄": {"is": "β-Si₃N₄(0001) with 6.0 OH and 6.0 NH per nm²", "note": "The crystal's own narrow channels run straight through the slab, to its held back. Its lowest empty level lies at its back.", "slab's_band_edges_from_the_vacuum_eV": {"r²SCAN+rVV10": {"highest_filled": -6.61, "lowest_empty": -1.92}, "HSE06-D3(BJ)": {"highest_filled": -7.25, "lowest_empty": -2.17}}}}, "precursor_on_the_clean_surfaces": {"Ru(0001)": {"cell": "1.01 nm², 64 atoms before the gas, 3×3 k-points and 510 eV", "doubts": ["Some of these results are doubtful; see the notes after them."], "whole_molecule": {"shortest_distances_Å": {"its Ru to the face's Ru": 2.56, "its C to the face's Ru": 2.14}, "its_most_stretched_bond": "Ru–C, by 114%", "bader_charge_of_the_bound_molecule_e": -0.38, "binding_energy_eV": {"r²SCAN+rVV10": -3.15, "rev-vdW-DF2": -2.7, "optB88-vdW": -2.62, "spread": "0.53 eV (17%)"}, "vibrations": "calculated", "desorption": {"log10_prefactor_per_second_at_250_C": 18.1, "log10_rate_constant_per_second": {"r²SCAN+rVV10": [-20.3, -13.0, -8.0], "rev-vdW-DF2": [-15.0, -8.6, -4.3], "optB88-vdW": [-14.0, -7.9, -3.7], "spread": [6.3, 5.1, 4.3]}}}, "fastest_reaction_by_r²SCAN+rVV10_at_250_C": {"equation": "Ru(EtCp)₂ → C₁₄H₁₇Ru* + H*, by C–H scission", "doubts": ["Its top is the highest structure on the lowest way through all that DFT's search calculated, and may be no true saddle.", "Some of these results are doubtful; see the notes after them."], "sort": "scission of one of its C–H bonds", "lengths_at_its_top_Å": {"C–H, parting": 1.44}, "bader_charge_of_the_gas's_atoms_at_its_end_e": -0.59, "reaction_energy_eV": {"r²SCAN+rVV10": -3.94, "rev-vdW-DF2": -3.44, "optB88-vdW": -3.31, "spread": "0.63 eV (16%)"}, "vibrations": "calculated", "log10_prefactor_per_second_at_250_C": 13.0, "notes_on_the_results": {"doubts": ["An approximate top stands in for its transition state, so its rate is rough.", "On its path the molecule comes near its periodic image, so the values include that contact."]}}, "other_reactions": [{"equation": "Ru(EtCp)₂ → Ru(EtCp)* + EtCp*", "no_result": "DFT followed it, but its top, its product or its rate was unsound, so its values are left out. As calculated it wasn't clearly faster than those that are given, though it might be."}], "notes_on_the_results": {"doubts": ["The bound molecule comes within 2.3 Å of its periodic image, so its energy includes that contact.", "The bound molecule has a bond far longer than in the gas (Ru–C, by 114%), so it's only loosely called whole. Its binding, and the barriers that count from it, are those of a molecule that has already opened or partly come apart."]}}}, "inhibitor_on_the_clean_surfaces": {"Ru(0001)": {"cell": "1.01 nm², 64 atoms before the gas, 3×3 k-points and 540 eV", "whole_molecule": {"shortest_distances_Å": {"its O to the face's Ru": 2.15}, "its_most_stretched_bond": "O–H, by 4%", "bader_charge_of_the_bound_molecule_e": -0.04, "binding_energy_eV": {"r²SCAN+rVV10": -1.11, "rev-vdW-DF2": -0.92, "optB88-vdW": -0.95, "spread": "0.19 eV (17%)"}, "vibrations": "calculated", "desorption": {"log10_prefactor_per_second_at_250_C": 16.7, "log10_rate_constant_per_second": {"r²SCAN+rVV10": [4.2, 6.6, 8.2], "rev-vdW-DF2": [6.4, 8.4, 9.7], "optB88-vdW": [6.1, 8.1, 9.5], "spread": [2.2, 1.8, 1.5]}}}, "fastest_reaction_by_r²SCAN+rVV10_at_250_C": {"equation": "AcOH → OAc* + H*, by O–H scission", "doubts": ["Some of these results are doubtful; see the notes after them."], "sort": "scission of its O–H bond", "lengths_at_its_top_Å": {"O–H, parting": 1.25}, "bader_charge_of_the_gas's_atoms_at_its_end_e": -0.89, "reaction_energy_eV": {"r²SCAN+rVV10": -2.26, "rev-vdW-DF2": -1.93, "optB88-vdW": -1.94, "spread": "0.33 eV (15%)"}, "vibrations": "calculated and estimated", "log10_prefactor_per_second_at_250_C": 12.8, "notes_on_the_results": {"doubts": ["Its reaction energy is that of a lower form of the product, to which no way was calculated."]}}, "other_reactions": [{"equation": "AcOH → C₂H₃O₂* + H*, by C–H scission", "doubts": ["Some of these results are doubtful; see the notes after them."], "r²SCAN+rVV10": {"reaction_energy_eV": -1.68}, "notes_on_the_results": {"doubts": ["Its reaction energy is that of a lower form of the product, to which no way was calculated."]}}]}, "hydroxylated Si₃N₄": {"cell": "1.50 nm², 150 atoms before the gas, 1×1 k-points and 540 eV", "whole_molecule": {"shortest_distances_Å": {"its O to the face's H": 1.7, "its H to the face's O": 1.84}, "bader_charge_of_the_bound_molecule_e": 0.01, "binding_energy_eV": {"r²SCAN+rVV10": -0.83, "rev-vdW-DF2": -0.73, "optB88-vdW": -0.83, "HSE06-D3(BJ)": -0.78, "ωB97M-V": -0.81, "spread": "0.10 eV (12%)"}, "vibrations": "calculated", "desorption": {"log10_prefactor_per_second_at_250_C": 16.7, "log10_rate_constant_per_second": {"r²SCAN+rVV10": [8.0, 9.7, 10.8], "rev-vdW-DF2": [9.2, 10.6, 11.6], "optB88-vdW": [8.0, 9.6, 10.8], "HSE06-D3(BJ)": [8.5, 10.1, 11.2], "ωB97M-V": [8.2, 9.8, 10.9], "spread": [1.2, 1.0, 0.8]}}}, "fastest_reaction_by_r²SCAN+rVV10_at_250_C": {"equation": "OH* + AcOH → OAc* + H₂O", "sort": "condensation of its O–H with the face's O–H group", "lengths_at_its_top_Å": {"O–H, parting": 1.21, "Si–O, parting": 1.82, "H–O, forming": 1.2, "Si–O, forming": 2.04}, "reaction_energy_with_the_by_product_in_the_gas_eV": {"r²SCAN+rVV10": -0.06, "rev-vdW-DF2": 0.0, "optB88-vdW": -0.11, "HSE06-D3(BJ)": -0.05, "ωB97M-V": -0.15, "spread": "0.15 eV"}, "desorption_barrier_of_the_by_product_eV": {"r²SCAN+rVV10": 0.22, "rev-vdW-DF2": 0.15, "optB88-vdW": 0.18, "HSE06-D3(BJ)": 0.15, "ωB97M-V": 0.17, "spread": "0.07 eV (32%)"}, "vibrations": "calculated", "log10_prefactor_per_second_at_250_C": 11.5}, "other_reactions": [{"equation": "AcOH → OAc* + H*, by O–H scission, opening one of the face's Si–N bonds", "doubts": ["Some of these results are doubtful; see the notes after them."], "r²SCAN+rVV10": {"reaction_energy_eV": 0.67}, "notes_on_the_results": {"doubts": ["At 250 °C its product mostly falls back.", "Another proposed path, which might be lower, came to nothing in DFT.", "One of its bonds parts where no saddle was located, so its saddle is that of another stage."]}}]}}, "inhibitor_layers": {"Ru(0001)": {"form": "a layer of C₂H₃O₂ from AcOH, held by O–Ru bonds (AcOH → C₂H₃O₂* + ½ H₂)", "molecules_in_the_cell": 12, "molecules_per_nm2": 7.6, "height_Å": 4.6, "bonds_to_the_face": {"O–Ru": {"for_each_molecule": 2.0, "mean_Å": 2.08}}, "share_of_the_face_hidden_from_above": 0.99, "widest_opening_from_above_Å": 0.4, "widest_opening_with_one_missing_Å": 2.1, "energy_of_adding_the_first_eV": {"r²SCAN+rVV10": -1.55, "rev-vdW-DF2": -1.35, "optB88-vdW": -1.44, "spread": "0.20 eV (13%)"}, "loss_by_heat": {"equation": "C₂H₃O₂* → C₂H₃O* + O*", "doubts": ["An acid's layer on a metal may also decompose by C–H scission, which wasn't searched, and so may go far sooner than this.", "Some of these results are doubtful; see the notes after them."], "reaction_energy_eV": {"r²SCAN+rVV10": 2.07, "rev-vdW-DF2": 2.01, "optB88-vdW": 2.04, "spread": "0.06 eV (3%)"}, "vibrations": "calculated and estimated", "log10_rate_of_crossing_its_top_per_molecule_per_second": {"r²SCAN+rVV10": [-19.1, -12.9, -8.7], "rev-vdW-DF2": [-18.3, -12.3, -8.2], "optB88-vdW": [-19.3, -13.0, -8.8], "spread": [1.0, 0.7, 0.6]}, "notes_on_the_results": {"doubts": ["By r²SCAN+rVV10 at 250 °C its product mostly falls back, so its rate of crossing is an upper limit on its decomposing by this path.", "In C₂H₃O₂* → C₂H₃O* + O* nothing was followed to the gas. Its products lie where the path ended, which may be far above their lowest places. So the molecule may decompose nearly as fast as it crosses that top."]}}, "loss_by_H₂": {"equation": "C₂H₃O₂* + H₂ → AcOH + H*", "doubts": ["Some of these results are doubtful; see the notes after them."], "reaction_energy_with_the_by_product_in_the_gas_eV": {"r²SCAN+rVV10": 1.78, "rev-vdW-DF2": 1.55, "optB88-vdW": 1.76, "spread": "0.23 eV (13%)"}, "vibrations": "calculated", "notes_on_the_results": {"doubts": ["This is of H₂'s binding. The face has rearranged under the bound molecule, in that 1 of its Ru–O bonds parted. The binding includes that, and no barrier to it was searched for."]}}}, "hydroxylated Si₃N₄": {"no_layer": "No layer was built, since by r²SCAN+rVV10 the whole molecule leaves within a second even at 100 °C, and no reaction that was found would leave a lasting product within an hour at 1 kPa and up to 400 °C."}}, "precursor_on_a_full_layer": {"Ru(0001)": {"not_searched": ["The clean face's reaction Ru(EtCp)₂ → Ru(EtCp)* + EtCp* wasn't searched here."], "whole_molecule": {"shortest_distances_Å": {"its H to an inhibitor's H": 2.17}, "height_of_its_Ru_above_the_undisturbed_layer's_highest_heavy_atom_Å": 4.9, "bader_charge_of_the_bound_molecule_e": 0.01, "binding_energy_eV": {"r²SCAN+rVV10": -0.53, "rev-vdW-DF2": -0.42, "optB88-vdW": -0.63, "spread": "0.21 eV (40%)"}, "vibrations": "estimated", "desorption": {"log10_rate_constant_per_second": {"r²SCAN+rVV10": ["at once", "at once", "at once"], "rev-vdW-DF2": ["at once", "at once", "at once"], "optB88-vdW": [12.0, "at once", "at once"]}}}}}, "precursor_on_a_layer_with_one_molecule_missing": {"Ru(0001)": {"not_searched": ["The clean face's reaction Ru(EtCp)₂ → Ru(EtCp)* + EtCp* wasn't searched here."], "whole_molecule": {"shortest_distances_Å": {"its C to an inhibitor's H": 2.59}, "height_of_its_Ru_above_the_undisturbed_layer's_highest_heavy_atom_Å": 3.4, "bader_charge_of_the_bound_molecule_e": 0.01, "binding_energy_eV": {"r²SCAN+rVV10": -0.65, "rev-vdW-DF2": -0.53, "optB88-vdW": -0.81, "spread": "0.28 eV (43%)"}, "vibrations": "estimated", "desorption": {"log10_rate_constant_per_second": {"r²SCAN+rVV10": [11.8, "at once", "at once"], "rev-vdW-DF2": ["at once", "at once", "at once"], "optB88-vdW": [10.0, 11.6, 12.6]}}}, "fastest_reaction_by_r²SCAN+rVV10_at_250_C": {"equation": "Ru(EtCp)₂ → C₁₄H₁₇Ru* + H*, by C–H scission", "doubts": ["Some of these results are doubtful; see the notes after them."], "sort": "scission of one of its C–H bonds", "lengths_at_its_top_Å": {"C–H, parting": 1.65}, "reaction_energy_eV": {"r²SCAN+rVV10": -0.19, "rev-vdW-DF2": 0.27, "optB88-vdW": 0.11, "spread": "0.46 eV (242%)"}, "vibrations": "estimated", "log10_prefactor_per_second_at_250_C": 12.3, "notes_on_the_results": {"doubts": ["By r²SCAN+rVV10 at 250 °C its H could return within a second, so its rate holds only if that H is carried off."]}}}}, "comparison": {"about": "These are calculated steps on ideal slabs, and no forecast of whether or where a film grows, even where the methods agree. A rule that we built on such steps called 22 of 50 published cases of selective deposition rightly (44%), where always saying “no selectivity” gets 25. What follows comes from the same states as the rates above. The precursor's uptake is how often an empty site gains it for at least a second. Where the bound molecule stays that long, every collision is assumed to count, less any that a calculated saddle before that state turns back. Otherwise it's the collisions times the chance of its likeliest reaction that leaves its central atom there. It has a range where a product can fall back or carry that atom off, or where the whole molecule, if it ignored its neighbours, would fill most sites but leaves within a second, as the further step that uses that state up takes a second or no time. Where r²SCAN+rVV10 has a by-product leave within that second, its calculated exit is the further step, and gives no range. By our own criterion the inhibitor stays where a lone molecule takes the layer's form within 100 s at 100 Pa, and then can't return to the gas within a second. A form that loses an H to a metal, or an acidic one to a bare metallic nitride's N or a metal's adsorbed O (whose hop to the metal is assumed), stays instead unless it's over 0.2 eV uphill in free energy, with that H adsorbed or gone as H₂ at 0.1 Pa, and always where we lack the H's energy. The layer is then taken to be complete, unless heat removes one of its molecules, or takes one over the top of a scission on a metal (other than a β hydrogen's), within a second, which may only thin it, and the precursor then has no rate. Nor has it where a form that wouldn't last crosses such a top, or loses one of two fragments other than H, sooner than it returns to the gas. Otherwise, where no form stays the surface is taken to be clean, though a few molecules may still break there, and where only another form does, whose layer wasn't calculated, the precursor has no rate. A layer is full by our own cut-off on what a further molecule gains, and a missing molecule's site is as it was before the inhibitor came. Further bonds, cross-links and reactions of a molecule's leftover ligands are left out, and only a few sorts of loss were searched. A form that has given off a by-product is assumed not to return, though on a hydroxylated oxide it might, by taking a neighbouring OH's proton.", "the_inhibitor's_fate": {"Ru(0001)": {"note": "These leave out a possible way of decomposing, which wasn't searched.", "r²SCAN+rVV10": ["stays", "stays", "stays"], "rev-vdW-DF2": ["stays", "stays", "stays"], "optB88-vdW": ["stays", "stays", "stays"]}, "hydroxylated Si₃N₄": {"r²SCAN+rVV10": ["reacts too slowly to stay", "reacts too slowly to stay", "reacts too slowly to stay"], "rev-vdW-DF2": ["reacts too slowly to stay", "reacts too slowly to stay", "reacts too slowly to stay"], "optB88-vdW": ["reacts too slowly to stay", "reacts too slowly to stay", "reacts too slowly to stay"], "HSE06-D3(BJ)": ["reacts too slowly to stay", "reacts too slowly to stay", "reacts too slowly to stay"], "ωB97M-V": ["reacts too slowly to stay", "reacts too slowly to stay", "reacts too slowly to stay"]}}, "log10_of_the_precursor's_uptake_on_Ru(0001)_over_that_on_hydroxylated Si₃N₄": {"without the inhibitor": {"r²SCAN+rVV10": [23.1, 18.5, 15.3], "rev-vdW-DF2": [22.0, 17.6, 14.6], "optB88-vdW": [19.1, 15.2, 12.5], "spread": [4.0, 3.3, 2.8]}}, "at_250_C": {"the inhibitor": "By r²SCAN+rVV10, on Ru(0001) the inhibitor stays, and on hydroxylated Si₃N₄ it reacts too slowly to stay. On Ru(0001) the layer may decompose far sooner than calculated, by a scission that wasn't searched. The film's own surface is like Ru(0001), so in this model further doses of the inhibitor would fare on the film as they do there.", "without the inhibitor": "By r²SCAN+rVV10, on Ru(0001) the precursor binds by 3.2 eV and stays, and is assumed to be taken up at every collision, which is an upper limit, as any barrier on its way in is left out. On Ru(0001) its bound state already has a bond far longer than in the gas, and so is partly reacted. On hydroxylated Si₃N₄ the precursor is taken up by reacting (O–H* + Ru(EtCp)₂ → O–Ru(EtCp)* + EtCpH), at under 10^-10 s⁻¹. On hydroxylated Si₃N₄ that reaction may have an easier way than the one that is given, so the rate may be too low. Its calculated uptake is at least tenfold faster on Ru(0001) by all 3 methods."}}}